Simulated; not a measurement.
{"formula": "La8Bi3AsTe4", "space_group": "R-3m", "property": "optical response and colour of a metal", "method": {"name": "r²SCAN+rVV10", "program": "dft", "known_error": "In our tests on 21 metals, its reflectance near 633 nm missed the measured one by 4 percentage points in the median, but by 19 to 28 in copper, TiN and AuAl₂, and in an earlier test by 38 in VN."}, "notes": ["The spectrum is that of independent particles, without local fields or spin–orbit coupling. The free electrons' damping isn't calculated, but taken as 0.1 eV. The transitions between bands are smeared by 0.1 eV, and their lifetimes, which would smooth peaks and dips, are left out.", "A reflectance is a flat surface's at normal incidence, and the colour is that of its mirror reflection in daylight. They and ε are means over polarisations. The film is free-standing and has that mean ε, and the sunlight is AM1.5G. The sphere is far smaller than the wavelength, and a value for a range is a mean over photon energy.", "r²SCAN+rVV10 misplaces the f levels of La, so the transitions from or to them are unreliable.", "The lowest plasmon is taken as the first energy at which ε₁ rises through zero with an ε₂ under 2, or under 5 if that zero is sharp. The strongest peak of energy loss can lie far higher."], "structure": {"cell": {"a": 9.194, "c": 22.435}, "sites": [["La", "6c", 0, 0, 0.2496], ["La", "18h", 0.16, 0.84, 0.5797], ["Bi", "9d", 0.5, 0, 0.5], ["As", "3b", 0, 0, 0.5], ["Te", "3a", 0, 0, 0], ["Te", "9e", 0.5, 0, 0]], "relaxed_in": "r²SCAN+rVV10", "starting_structure": "a calculated one from the Alexandria database"}, "values": {"unscreened_plasma_energy_of_free_electrons_eV": 3.24, "polarisation_of_plasmon_and_onset": "none, as they are those of the mean ε", "lowest_plasmon_eV": 1.21, "interband_onset_eV": null, "width_of_clear_window_above_plasmon_eV": 0.15, "reflectance_percent": {"450 nm": 34, "550 nm": 31, "633 nm": 29, "650 nm": 28}, "permittivity_at_633_nm": {"ε1": 8.5, "ε2": 5.3}, "interband_ε2": {"0.5 eV": 7.6, "0.75 eV": 3.2, "1 eV": 1.4, "1.25 eV": 0.92, "1.5 eV": 1.5, "2 eV": 5.4, "3 eV": 9.1, "5 eV": 9.7}, "colour_CIELAB": {"L*": 62, "a*": 0, "b*": -4, "C*": 4}, "sunlight_absorbed_by_an_opaque_piece_percent": 63, "daylight_through_a_10_nm_film_percent": 50, "width_of_hyperbolic_range_eV": 0.0, "absorption_of_a_small_sphere_in_water_um2_per_um3": {"400 to 700 nm": 10, "700 to 1350 nm": 13}, "mean_interband_ε2_from_800_to_2500_nm": 2.4}, "ground_state": {"method": "r²SCAN+rVV10", "program": "dft", "energy_above_hull_meV_per_atom": 16, "magnetic_order": "none"}, "notes_on_the_results": {"notes": ["The free electrons' plasma energy is 3.24 eV (3.2 across c and 3.3 along c). With the transitions between bands, the lowest plasmon lies at 1.21 eV, where the mean ε₁ rises through zero and ε₂, with the free electrons' part, is 1.5. By axis, the lowest plasmons are: 1.20 eV across c and 1.22 eV along c.", "Up to 8 eV, the mean ε₂ of the transitions between bands has a local peak of 9.8 at 3.9 eV. It is already over 1 at 0.3 eV, the lowest energy that is looked at, so no onset is given. But it falls under 1 higher up. Counting only energies below 5 eV, it stays there longest from 1.16 eV, and that stretch ends at 1.36 eV. It stays under 1 from the plasmon up to 1.36 eV, which is a clear window of 0.15 eV.", "Between 0.5 and 5 eV, a small sphere of it in water absorbs with its most prominent peak at 1.08 eV, where its cross-section for each volume is 57 μm² per μm³ and ε is −3.5 + 1.7i for the polarisation that absorbs most. The sphere's plasmon needs ε₁ near −3.5 and a small ε₂.", "From 5.32 eV to 5.65 eV, ε₁ is negative for one polarisation and positive for another, and that is the widest of several such stretches. But to count as hyperbolic it has to be larger in size than ε₂ in both, and no such range is 0.05 eV wide. Within that stretch it comes nearest at 5.60 eV, where ε is 0.22 + 8.6i across c and −0.22 + 7.7i along c."]}, "run_times": {"this_property": ["r²SCAN+rVV10 single point with independent-particle optics (16 atoms, 5×5×5 k-mesh, 348 bands, k·p interpolation between the k-points): 99 s on 16 vCPUs (Intel Xeon)."]}}